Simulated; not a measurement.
{"formula": "Pd2Al", "space_group": "Pnma", "property": "relaxed structure and ground state", "method": {"name": "B3LYP", "program": "dft", "in_general": "The crystal is relaxed with density functional theory in a plane-wave PAW code, using B3LYP, a hybrid functional that was fitted to molecules, with a fifth of exact exchange, with spin. DFT starts from a learned potential's guess (PET-MAD or PET-OMat) where that lies near the starting structure, and from the starting structure too where the guess goes far. A few collinear magnetic orders are tried wherever a moment survives, and the relaxation keeps the starting symmetry unless such an order lowers it. All this is at 0 K, for perfectly ordered crystals, without zero-point energy, spin–orbit coupling, a Hubbard U or long-range dispersion forces. Here r²SCAN relaxes each crystal first and searches its magnetic orders. B3LYP then relaxes it again on a coarser k-mesh, and its energy is corrected to the usual mesh by the change that r²SCAN shows between the two. In HSE06, where we tested it, that leaves an error of about 2 meV per atom in an insulator, and up to 20 in a metal. Where both functionals give a crystal no moments and a gap of over 0.15 eV, and r²SCAN shows that the coarser mesh displaces its structure, that is corrected in the same way."}, "notes": ["B3LYP began from r²SCAN's result, and ran on a coarser k-mesh. Its energy is corrected to the usual mesh by the change that r²SCAN shows between the two, which in a metal leaves it uncertain by 5 to 20 meV per atom."], "structure": {"cell": {"a": 5.635, "b": 4.06, "c": 7.899}, "sites": [["Pd", "4c", 0.0386, 0.25, 0.2009], ["Pd", "4c", 0.1613, 0.25, 0.5662], ["Al", "4c", 0.2112, 0.25, 0.8902]], "relaxed_in": "B3LYP", "starting_structure": "a calculated one from the Materials Project", "before_relaxation": {"space_group": "Pnma", "cell": {"a": 5.42, "b": 4.072, "c": 7.813}, "sites": [["Pd", "4c", 0.0426, 0.25, 0.2118], ["Pd", "4c", 0.1658, 0.25, 0.5661], ["Al", "4c", 0.1946, 0.25, 0.8949]]}}, "values": {"volume_Å3_per_atom": 15.06, "density_g_per_cm3": 8.81, "formation_energy_eV_per_atom": -0.974, "band_gap_eV": 0.0, "magnetic_order": "none"}, "notes_on_the_results": {"notes": ["Relaxed Pd₂Al: space group Pnma, 12 atoms in the primitive cell, 15.06 Å³ per atom, 8.81 g/cm³", "Neighbours: Pd1 has 5 Al (2 at 2.57, 1 at 2.64 and 2 at 2.89 Å) and 8 Pd at 2.85 to 3.00 Å. Pd2 has 5 Al (3 at 2.56, 1 at 2.57 and 1 at 3.12 Å) and 8 Pd at 2.85 to 3.00 Å. Al has 10 Pd at 2.56 to 3.12 Å. The shortest Al–Al distance is 3.58 Å.", "Formation energy: −0.974 eV per atom, from fcc Pd (space group Fm-3m, ferromagnetic in the lowest state that our search found in B3LYP, unlike the real metal) and fcc Al (space group Fm-3m).", "Magnetism: no moments. No lower state with moments came from a search in r²SCAN, or from a start with high spins in B3LYP.", "r²SCAN had relaxed the crystal to 14.34 Å³ per atom.", "Band gap (B3LYP): none, so it is a metal."]}, "run_times": {"this_calculation": ["r²SCAN single point, 7 runs (12 atoms): from 5 s (90 k-points) to 27 s (504 k-points) on 4 vCPUs, summing to 94 s.", "r²SCAN relaxation (12 atoms, 240 k-points, 5 steps): 28 s on 4 vCPUs (Intel Xeon 6975P-C).", "B3LYP single point, 3 runs (12 atoms, 90 k-points): from 2.1 min to 5.1 min (spin-polarised) on 16 vCPUs, summing to 11 min.", "B3LYP relaxation (12 atoms, 90 k-points, 6 steps): 5.9 min on 16 vCPUs (Intel Xeon).", "Together these used 4.7 vCPU-hours."]}}